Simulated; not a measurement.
{"material": "amorphous Si₆₆N₃₄ at 2.391 g/cm³", "family": "covalent amorphous films", "design": {"base": "Si", "second": "N", "second_percent": 34, "third": null, "third_percent": 0, "fourth": null, "fourth_percent": 0, "packing": 90}, "nominal_atomic_percent": {"N": 34.0, "Si": 66.0}, "method": "Learned potentials (NEPs) cooled 6 melts of about 100 atoms (starting temperature 3000 to 3500 K) at 5.3 to 22 K/ps, at the design's density. Of several coolings of each, the amorphous one of lowest energy was annealed by the learned potential PET-MAD. The amorphous ones were 6 from NEP89. r²SCAN+rVV10 then relaxed each glass's atoms at 0 K. Springs hindered gas molecules from forming while it was hot, and where there is Si they also hinder any O from bonding to C or H. The density is an input. So fast a quench leaves far more dangling bonds than a real film has, and the composition may really crystallise or unmix. VASP then calculated the cells in r²SCAN+rVV10 at one k-point, without spin. A cell counts as relaxed if no force is over 0.15 eV/Å. A learned potential proposes how the ions follow a strain or a field, and directions in which it slides are pinned. That can leave one cell's modulus a fifth too high. The moduli are Voigt's averages, an upper bound. Neighbours are counted within 0.4 Å of the sum of their covalent radii but not across four-membered rings, and their means are over the atoms other than hydrogen. The mean bond length averages each kind of bond's median, and leaves out bonds to hydrogen. The formation energy is from the elements' crystals and molecules, whose runs had their own cutoff and k-meshes, with no correction. The electrons' responses are plain r²SCAN's. The spectrum is of independent electrons on a finer mesh, with the empty bands raised by HSE06's shift. The index is at 633 nm, from ε∞ in a finite field, with that spectrum's dispersion. A defect's absorption can pull a cell's index below √ε∞.", "check_against_measurements": {"summary": "Against measurements on deposited films, at their measured densities, this method's mean error, and its root-mean-square error in a change, were: Young's modulus 15% high and 31% (9 cases, and 4 with no value); index 31% high and 76% (10 cases, and 7 with no value); dielectric constant κ 4% low and 23% (13 cases, and 1 with no value). Over amorphous materials of all sorts, they were 1% high and 2% for 50 bond lengths, and 1% high and 13% for 53 coordination numbers. The index did no better than predicting no change. No formation energy or thermal conductivity was compared.", "properties": {"Young's modulus": {"bar": "missed, with an error in a change of 31%, against a bar of 22% and 143% for predicting no change", "least_change_taken_as_resolved": "37%"}, "dielectric constant κ": {"bar": "missed, with an error in a change of 23%, against a bar of 15% and 40% for predicting no change", "least_change_taken_as_resolved": "27%"}, "mean bond length": {"bar": "missed, with an error in a change of 2.7% among films, against a bar of 2% and 22% for predicting no change", "least_change_taken_as_resolved": "4%"}, "mean coordination number": {"bar": "missed, with an error in a change of 13% (15% among films), against a bar of 10% and 69% for predicting no change", "least_change_taken_as_resolved": "17%"}}, "failed": {"refractive index": "an error in a change of 76%, against a bar of 3.5% and 18% for predicting no change"}}, "density_g_per_cm3": {"mean": 2.391, "standard_error": 0.0, "cells": 6}, "youngs_modulus_gpa": {"mean": 143.542, "standard_error": 3.679, "cells": 6}, "refractive_index": {"mean": 3.224, "standard_error": 0.007, "cells": 2}, "static_dielectric_constant": {"mean": 12.492, "standard_error": 0.321, "cells": 2}, "mean_coordination": {"mean": 3.573, "standard_error": 0.022, "cells": 6}, "mean_bond_length_angstrom": {"mean": 2.036, "standard_error": 0.004, "cells": 6}, "formation_energy_ev_per_atom": {"mean": -0.438, "standard_error": 0.009, "cells": 6}, "pressure_gpa": {"mean": -5.26, "standard_error": 0.377, "cells": 6}, "reuss_lower_bound_on_youngs_modulus_gpa": 140.819, "neighbours": {"N": {"Si": {"number": 2.995, "median_distance_angstrom": 1.764}}, "Si": {"N": {"number": 1.543, "median_distance_angstrom": 1.764}, "Si": {"number": 2.328, "median_distance_angstrom": 2.398}}}, "notes_on_the_results": {"remarks": ["Cell 1 gave no response to a field. Its ε∞ was very uneven or far too large, as a level in the gap can make it, and is left out.", "Cell 2 gave no response to a field. Its gap in r²SCAN is under 0.25 eV, which is too narrow for a finite field.", "HSE06's highest filled and lowest empty levels at Γ, which may be a defect's, lie 0.69, 0.56, 0.92, 1.18 eV apart in the cells. It puts the six levels on each side of the gap 0.43 eV further apart, on average, than r²SCAN does.", "The cells' own indices are 3.221, 3.236.", "These cells' mean spectrum absorbs at the index's wavelength (α is about 100,000 cm⁻¹), so that figure is the real part."]}, "run_times": ["melt and quenches on learned NEPs in LAMMPS, and an anneal on PET-MAD-S 1.6, 6 runs (100 atoms): 2,587 to 3,400 s each on 4 vCPUs (Intel Xeon).", "r²SCAN+rVV10 relaxation in VASP, 6 runs (100 atoms): 440 to 1,221 s each on 16 vCPUs (AMD EPYC, Intel Xeon).", "r²SCAN response to a field in VASP, 3 runs (100 atoms): 2,255 to 2,435 s each on 16 vCPUs (AMD EPYC).", "r²SCAN response to a field in VASP (again, by damped steps, as the Born charges had missed their sum rule), 2 runs (100 atoms): 4,104 to 5,099 s each on 16 vCPUs (AMD EPYC, Intel Xeon).", "r²SCAN+rVV10 force constants in VASP, 3 runs (100 atoms): 830 to 1,089 s each on 16 vCPUs (AMD EPYC).", "r²SCAN+rVV10 elastic constants in VASP, 6 runs (100 atoms): 748 to 1,841 s each on 16 vCPUs (AMD EPYC, Intel Xeon).", "HSE06 levels in VASP, 4 runs (100 atoms): 105 to 168 s each on 16 vCPUs (AMD EPYC, Intel Xeon).", "r²SCAN optical spectrum in VASP, 4 runs (100 atoms): 417 to 746 s each on 16 vCPUs (AMD EPYC, Intel Xeon).", "r²SCAN response to a field in VASP, with no result: 103 s on 16 vCPUs (AMD EPYC)."]}